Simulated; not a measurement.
{"formula": "C8H8Br2N2O3", "space_group": "Cc", "property": "band gap", "method": {"name": "HSE06, without phonons or spin–orbit coupling, but for the values that name the coupling", "program": "dft", "known_error": ""}, "notes": ["Coordinates of k are in the reciprocal axes of the conventional cell."], "values": {"band_gap_eV": 3.87, "gap_type": "indirect, but nearly direct", "valence_top_at": "zone-boundary point k = (0.5, 0.5, 0)", "conduction_bottom_at": "zone-boundary point k = (0.5, 0.5, −0.5)", "least_direct_gap_eV": 3.89, "least_direct_gap_at": "zone-boundary point k = (0.5, 0.5, −0.5)", "band_gap_with_spin_orbit_eV": 3.84}, "structure": {"cell": {"a": 6.517, "b": 15.88, "c": 9.658, "beta": 92.55}, "sites": [["C", "4a", 0, 0.0317, 0], ["C", "4a", 0.0797, 0.1489, 0.1498], ["C", "4a", 0.1235, 0.194, 0.9117], ["C", "4a", 0.1845, 0.2807, 0.8939], ["C", "4a", 0.231, 0.0552, 0.9938], ["C", "4a", 0.2375, 0.1476, 0.0365], ["C", "4a", 0.3943, 0.3195, 0.4434], ["C", "4a", 0.4024, 0.3861, 0.5568], ["H", "4a", 0.0485, 0.2111, 0.1911], ["H", "4a", 0.1215, 0.1064, 0.235], ["H", "4a", 0.1532, 0.162, 0.814], ["H", "4a", 0.2882, 0.0425, 0.8919], ["H", "4a", 0.2555, 0.3965, 0.603], ["H", "4a", 0.3421, 0.4566, 0.8741], ["H", "4a", 0.3894, 0.1731, 0.0611], ["H", "4a", 0.4764, 0.4819, 0.0759], ["O", "4a", 0.0868, 0.3653, 0.3345], ["O", "4a", 0.3327, 0.3317, 0.2015], ["O", "4a", 0.4216, 0.4915, 0.3675], ["N", "4a", 0.2372, 0.3491, 0.8774], ["N", "4a", 0.261, 0.3421, 0.3144], ["Br", "4a", 0.2629, 0.2166, 0.5087], ["Br", "4a", 0.4072, 0.0129, 0.6202]], "relaxed_in": "r²SCAN+rVV10", "starting_structure": "a measured one from the Crystallography Open Database"}, "ground_state": {"method": "r²SCAN+rVV10", "program": "dft", "energy_above_hull_meV_per_atom": 472, "band_gap_eV": 2.69, "magnetic_order": "none"}, "notes_on_the_results": {"notes": ["The gap with spin–orbit coupling is HSE06's, less the 0.03 eV that the coupling takes from the gap in r²SCAN on this structure."]}, "run_times": {"this_property": ["HSE06 single point with band energies (46 atoms, 24 k-points, bands at 3 k-points): 34 s on 32 vCPUs (AMD EPYC).", "r²SCAN single point, 2 runs (46 atoms): 9 s (24 k-points) and 16 s (80 k-points) on 16 vCPUs (AMD EPYC).", "r²SCAN single point with band energies, 3 runs (46 atoms, 24 k-points): from 9 s (bands at 15 k-points) to 21 s (bands at 67 k-points) on 16 vCPUs (AMD EPYC), summing to 50 s.", "r²SCAN+SOC single point with band energies (46 atoms, 24 k-points, with a search for the band edges over many further k-points): 94 s on 16 vCPUs (AMD EPYC).", "Together these used 63 vCPU-minutes.", "Of these, the runs added for a study of the band edges with spin–orbit coupling (methods run: r²SCAN, r²SCAN+SOC) used 45 vCPU-minutes.", "A calculation may also rest on runs that weren't added for it."]}}